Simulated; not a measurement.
{"formula": "V6CrRu", "space_group": "Pm-3", "property": "magnetic ground state among collinear orders", "method": {"name": "r²SCAN", "program": "dft", "known_error": "On metals of V to Ni other than oxides and halides in our tests, it told rightly whether a magnet has a net moment or is an antiferromagnet in 82 of 96, made strong magnets' net moments 14% too large on average, and gave moments to 13 of 22 that have no magnetic order. Its competing phases and elements may have used any of our builds. Put on one zero, their energies agreed within 0.13 meV per atom in nine of ten, but about one magnetic run in fifty ended in another state."}, "notes": ["The moments are spins alone, and a site's is that within a sphere whose radius is about 0.4 of its atom's shortest bond.", "r²SCAN puts the magnetic metals Cr, Fe and Co too low in energy beside many of their compounds, so one that has been made can seem unstable, most of all where that element is among its competing phases.", "Plain r²SCAN's moments in the antiferromagnetic metals that we tested were about right where the measured ones are large, but 1 to 2 μB too high where those are about 2 μB or less. Plain r²SCAN also gives moments, small or large, to many metals that have no magnetic order."], "caution": "Some of these results are doubtful; see the notes after them.", "structure": {"cell": {"a": 4.731}, "sites": [["V", "6f", 0.2487, 0, 0.5], ["Cr", "1a", 0, 0, 0], ["Ru", "1b", 0.5, 0.5, 0.5]], "relaxed_in": "r²SCAN", "starting_structure": "a calculated one from the Alexandria database"}, "values": {"magnetic_order": "antiferromagnetic", "kind_of_order_is_decided_in_this_method": true, "net_moment_μB_per_formula_unit": 0.0, "site_moments_μB": {"V": [0.17, -0.17, 0.14, -0.14, 0.0], "Cr": [1.81, -1.81]}, "list_of_orders": [{"order": "the ground state's order (spins opposed in 1/3 of the Cr–Cr pairs at 4.73 Å)", "energy_meV_per_magnetic_atom": -11.6}, {"order": "parallel spins", "energy_meV_per_magnetic_atom": 0}, {"order": "spins opposed in all of the Cr–Cr pairs at 4.73 Å (1.1 μB on Cr)", "energy_meV_per_magnetic_atom": 59}, {"order": "no moments", "energy_meV_per_magnetic_atom": 69}]}, "ground_state": {"method": "r²SCAN", "program": "dft", "energy_above_hull_meV_per_atom": 80}, "notes_on_the_results": {"notes": ["By their coarse meshes of k-points, the list's energies can be several meV off.", "Spins are opposed in 1/3 of the Cr–Cr pairs at 4.73 Å and in 2/3 at 6.69 Å. The spins form alternating (100) layers, 4.7 Å apart.", "This is the lowest state found from 19 collinear starts. The list's distances and energies, per Cr, are from rougher runs with fewer k-points, on the structure relaxed from parallel spins. With the two compared states relaxed and with the full k-points, this state lies 17.0 meV per Cr below parallel spins.", "In its magnetic order, a distortion strains the crystal by up to 0.2%, which is averaged out in the structure that is given."]}}